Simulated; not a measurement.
{"formula": "(NO2)RhF6", "space_group": "P2/m", "property": "relaxed structure and formation energy", "method": {"name": "r²SCAN+rVV10", "program": "dft", "known_error": "On crystals of molecules or chains in our tests, it missed measured formation enthalpies by 0.07 eV per atom and volumes by 3% on average; but in 131 F-rich crystals, r²SCAN+rVV10, mostly without a U, made every volume smaller than the measured one, by 6% on average. Its competing phases and elements may have used any of our builds. Put on one zero, their energies agreed within 0.13 meV per atom in nine of ten, but about one magnetic run in fifty ended in another state."}, "notes": ["A learned potential took the relaxation's first steps, and DFT finished it. No distortion of lower symmetry was looked for, except any that an order of spins or orbitals brings, so the crystal may be unstable against one.", "The hull is built from a list of measured and predicted phases of these elements, in the same method. Most of those were relaxed by a learned potential and then loosely by DFT, which in a few left the potential's cell as it was.", "In our tests the cohesive energies of 22 transition metals missed by 0.4 eV per atom on average, and a compound carries its elements' errors in proportion.", "The cohesive energy is relative to free atoms, and not to free molecules.", "A label such as F1 counts that element's sites, in the structure's order.", "The formation energy is relative to fcc Rh, N₂ molecules, O₂ molecules and F₂ molecules.", "Its gap is called direct or indirect in the zone of the magnetic cell, which is twice as large as the crystal's primitive cell and folds its bands.", "Without a U, the gap in r²SCAN+rVV10 of a compound with moments on an open d shell can be several times too narrow.", "The calculation leaves out spin–orbit coupling, which is strong on Rh, and can change or remove the moments, and with them the order and any gap.", "r²SCAN+rVV10 can choose the wrong magnetic order, or give one to a crystal that really has none."], "structure": {"cell": {"a": 4.625, "b": 5.567, "c": 4.74, "beta": 91.54}, "sites": [["Rh", "1a", 0, 0, 0], ["N", "1h", 0.5, 0.5, 0.5], ["O", "2n", 0.3133, 0.5, 0.3461], ["F", "2m", 0.249, 0, 0.3072], ["F", "4o", 0.2189, 0.244, 0.832]], "relaxed_in": "r²SCAN+rVV10", "before_relaxation": {"source": "a guess, made by putting other elements into another crystal's structure, and relaxing or resizing it with learned potentials", "space_group": "Cmmm", "cell": {"a": 6.683, "b": 6.897, "c": 5.489}, "sites": [["Rh", "2a", 0, 0, 0], ["N", "2c", 0.5, 0, 0.5], ["O", "4h", 0.3332, 0, 0.5], ["F", "4g", 0.2784, 0, 0], ["F", "8n", 0, 0.1899, 0.2438]]}}, "values": {"formation_energy_eV_per_atom": -1.217, "energy_above_hull_meV_per_atom": 0, "cohesive_energy_eV_per_atom": 3.38, "band_gap_eV": 0.33, "gap_is_direct": false, "least_direct_gap_eV": 0.35, "density_g_per_cm3": 3.58, "volume_Å3_per_atom": 12.2, "magnetic_order": "antiferromagnetic", "kind_of_order_is_decided_in_this_method": true, "net_moment_μB_per_formula_unit": 0.0, "dimensions_of_bonding": 0, "is_polar": false, "nearest_neighbours_Å": {"N–O": 1.12, "Rh–F": 1.83}, "neighbours": {"Rh": "6 F (2 at 1.83 and 4 at 1.88 Å) [RhF₆ octahedron]", "N": "2 O at 1.12 Å (180° apart)", "O": "1 N at 1.12 Å", "F1": "1 Rh at 1.83 Å", "F2": "1 Rh at 1.88 Å"}, "lowest_mixture_of_other_formulas": [{"formula": "RhF5", "space_group": "P2_1/c", "share_of_atoms": 0.6, "formation_energy_eV_per_atom": -1.552, "structure_is_from": "the Materials Project"}, {"formula": "NO2F", "space_group": "Cc", "share_of_atoms": 0.4, "formation_energy_eV_per_atom": -0.532, "structure_is_by_analogy": true}], "energy_above_that_mixture_meV_per_atom": -74}, "notes_on_the_results": {"notes": ["The crystal's relaxation began in space group Cmmm with 10 atoms in the primitive cell, and didn't keep that symmetry.", "The strongest bonds, judged by their lengths, form separate RhF₆ and NO₂ groups, and the shortest contact between those is N–F at 2.51 Å.", "Another structure of this formula, one built by analogy with a form of CrNO₂F₆, in space group Cmmm, lies 1 meV per atom above the crystal, which counts as a tie, and has nearly the same volume."]}, "run_times": {"relaxation_and_ground_state": ["The learned potential PET-MAD, first guess at the structure, which DFT may not use (10 atoms): 6 s on 4 vCPUs (AMD EPYC).", "r²SCAN+rVV10 single point, 5 runs (10 atoms): from 10 s (64 k-points, spin-polarised) to 24 s (144 k-points, spin-polarised, light settings) on 4 vCPUs (Intel Xeon), summing to 79 s.", "r²SCAN+rVV10 single point, 8 runs (spin-polarised): from 6 s (20 atoms, 72 k-points, light settings) to 13 s (40 atoms, 48 k-points, light settings) on 16 vCPUs (Intel Xeon), summing to 71 s.", "r²SCAN+rVV10 relaxation, 4 runs (spin-polarised): from 7 s (10 atoms, 384 k-points, 2 steps) to 84 s (20 atoms, 192 k-points, 9 steps) on 16 vCPUs (Intel Xeon), summing to 2.1 min.", "r²SCAN+rVV10 single point with band energies, 2 runs (20 atoms, 192 k-points, spin-polarised): 27 s (bands at 64 k-points) and 44 s (bands at 159 k-points) on 16 vCPUs (Intel Xeon).", "Together these used 77 vCPU-minutes."]}}